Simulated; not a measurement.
{"property": "formation energy and charge levels of a defect in a 2D semiconductor or insulator", "host": "monolayer MoSSe (Janus 2H)", "formula": "MoSSe", "defect": "I on a site of Se", "symbol": "I_Se", "series": ["Atoms on a site of Se, in monolayer MoSSe, with what is put in changing", "Monolayers with I on the site of an anion, with the host changing"], "method": "Plane-wave PAW DFT in our DFT code, on a free-standing monolayer that repeats only in its plane, with no symmetry and no vibrations. r²SCAN+rVV10 made 67 rough relaxations in a cell of 48 sites at one k-point, from different sites, remade bonds, random moves and net spins, and from the lowest neutral shapes among 120 relaxations in a learned potential. The search had no starts from the learned potential PET-MAD. In 3,051 other cases its starts gave a neutral form over 0.1 eV (4% of a typical gap) below the other first starts' in 1.0%, and such a form of another defect in 2.4%. That test covered only neutral states. r²SCAN+rVV10 relaxed the lowest few at each charge in the main cell of 108 sites at Γ, and HSE06, which has no dispersion here, relaxed the lowest few of those, and each charge's shape at the next. r²SCAN+rVV10 also tried HSE06's lowest. rev-vdW-DF2 relaxed only r²SCAN+rVV10's lowest, or failing that HSE06's. Each of these three functionals has its own lattice, which is held. Forces were brought under 0.025 eV/Å. The charges from −2 to +2 were tried. The screened hybrid is a single point on HSE06's structure. It is r²SCAN with a share of exact exchange that follows the sheet's calculated screening, from 6% at short range to 100% at long range. Spin–orbit coupling is only in the values that name it, which are single points with any moment along the normal. Each listed charge's lowest state in the main cell was tested by our DFT code's search for lower electronic states. A charged cell is corrected to a lone defect by our own form of the dielectric-slab correction (after Komsa and others, Phys. Rev. X 4, 031044), with r²SCAN+rVV10's static polarisabilities and the far atoms' potentials.", "lab_check_and_known_error": "This kind missed its lab check for levels, sites and ionisation energies, and passed it for the type of doping. The levels were measured by tunnelling in Mo and W dichalcogenides on substrates, while these sheets are free, and are themselves uncertain by 0.1 to 0.35 eV. With spin–orbit shifts added, HSE06's one-electron levels missed 21 measured depths by 0.30 eV on average (14% of the gap, against a mark of 10%), mostly by being shallower, and ordered 87% of clearly different pairs rightly. Its charge transition levels missed 12 by 0.29 eV (15%), the screened hybrid's by 0.27 (14%), and both ordered only 55% rightly. HSE06 had the measured type of doping in 24 of 26 cases, and the site, shape or spin in 10 of 14, some of them measured on thicker crystals, and two hosts' ionisation energies missed by 3% on average. Before doubtful measurements were set aside those were 25 of 29, 10 of 15 and, for three hosts, 6%. No formation energy was checked against a measurement. In r²SCAN+rVV10, and mostly in Mo and W dichalcogenides, a cell about twice as large moved formation energies and levels by 0.02 eV on average (under 1% of the mean energy or gap), though a shallow carrier's can move by 0.2. In that functional VASP repeated 49 formation energies to 0.02 eV on average (0.7% of their mean size), and 99 levels to under 0.01 eV (0.3% of the gap). In 59 cases from across this kind, a search with three times the starts found an HSE06 state that was over 0.1 eV lower (4% of a typical gap) at 10 of 195 charges, by up to 0.85 eV, though at none in a Mo or W dichalcogenide.", "definitions": "A defect counts as named while its guests stay near their sites and no other atom leaves its own by most of a bond. Other defects of the same atoms, such as swaps, weren't searched in full. Charge transition levels are thermodynamic, between the lowest shapes and spins found at each charge, and include the weakly screened energy of charging a sheet in vacuum. Of the band gaps, only the screened hybrid's and G₀W₀'s have that energy too, so a level just beyond another method's edge (a negative depth) can be inside a free sheet's gap. The screened hybrid's depths can be a few tenths of an eV too large, as its gap is mostly wider than G₀W₀'s and lacks spin–orbit coupling. A substrate or a dielectric would narrow the gap, and make donors and acceptors shallower. A carrier spreads over the cell if its mean weight on the outer half of the atoms is over 60% of that on all. A charge that is only such a carrier isn't counted, and a method that doesn't hold a charge has no value for its levels. A defect that is positive at mid-gap acts as a donor, and one that is negative as an acceptor, while a neutral one may still be a deep trap. There two charges are given where a level lies within 0.1 eV, and a neutral defect's spread carrier counts as given up. The screening length is 2π times the in-plane polarisability. One-electron levels are Kohn–Sham eigenvalues above that method's valence band, aligned by the far atoms with no charge correction. They're among the ten bands on either side of the last filled one, less those that spread over the cell. Without spin or spin–orbit coupling each holds two electrons. HSE06's solid reservoirs have r²SCAN+rVV10's cells, which are scaled to its own minimum unless they hold layers, chains or molecules. In a limit that is rich in one of the host's elements, the monolayer sets the other's, and no further compound is considered. A method in which the monolayer is unstable against its elements has no such limits. Heights count from the bent sheet, and nearest atoms are in Å from the defect's middle, with z along the normal. Moments are Hirshfeld's. A small v is a vacancy.", "notes": ["At the charge +2, r²SCAN+rVV10 didn't hold a further hole at the defect.", "At the charge -2 an atom drifted away from the sheet in at least one method, so the levels and the stable charges leave it out."], "host_values": {"vacuum": "Energies count from the mean of the two faces' vacuum levels. In HSE06 that of the S face, at positive z, lies 0.78 eV above the Se face's.", "lattice_constants_Å": {"HSE06": [3.215], "r²SCAN+rVV10": [3.237], "rev-vdW-DF2": [3.236]}, "bonds_in_HSE06_Å": {"Mo–S": [2.4], "Mo–Se": [2.5]}, "band_gap_eV": {"HSE06": 2.1, "screened hybrid": 2.59, "r²SCAN+rVV10": 1.67, "rev-vdW-DF2": 1.61, "r²SCAN+rVV10 with spin–orbit coupling": 1.6, "G₀W₀ from r²SCAN, on HSE06's structure": 2.33}, "valence_band_from_the_vacuum_eV": {"HSE06": -6.07, "screened hybrid": -6.33, "r²SCAN+rVV10": -5.88, "rev-vdW-DF2": -5.86, "r²SCAN+rVV10 with spin–orbit coupling": -5.82}, "static_screening_length_in_r²SCAN+rVV10_Å": 46.3, "formation_energy_eV_per_formula_unit": {"HSE06": -2.58, "r²SCAN+rVV10": -2.38, "rev-vdW-DF2": -2.23}}, "formation_energy_when_neutral_eV": {"from solid I (Cmce) and solid Se (P3_121)": {"HSE06": 2.19, "r²SCAN+rVV10": 2.15, "rev-vdW-DF2": 2.11}}, "charge_with_the_Fermi_level_at_mid_gap": {"HSE06": "+1", "screened hybrid": "+1", "r²SCAN+rVV10": "+1", "rev-vdW-DF2": "+1"}, "charges_stable_within_the_gap": {"HSE06": [1, 0, -1], "screened hybrid": [1, 0, -1]}, "charge_transition_levels": [{"transition": "(+1/0)", "from_the_vacuum_eV": {"HSE06": -4.89, "screened hybrid": -4.91, "r²SCAN+rVV10": -4.92, "rev-vdW-DF2": -4.91, "r²SCAN+rVV10 with spin–orbit coupling": -4.92}, "above_the_valence_band_eV": {"HSE06": 1.18, "screened hybrid": 1.43, "r²SCAN+rVV10": 0.96, "rev-vdW-DF2": 0.95, "r²SCAN+rVV10 with spin–orbit coupling": 0.9}, "below_the_conduction_band_eV": {"HSE06": 0.93, "screened hybrid": 1.17, "r²SCAN+rVV10": 0.71, "rev-vdW-DF2": 0.67, "r²SCAN+rVV10 with spin–orbit coupling": 0.7}}, {"transition": "(0/-1)", "from_the_vacuum_eV": {"HSE06": -4.11, "screened hybrid": -4.14, "r²SCAN+rVV10": -4.14, "rev-vdW-DF2": -4.14, "r²SCAN+rVV10 with spin–orbit coupling": -4.14}, "above_the_valence_band_eV": {"HSE06": 1.95, "screened hybrid": 2.19, "r²SCAN+rVV10": 1.74, "rev-vdW-DF2": 1.72, "r²SCAN+rVV10 with spin–orbit coupling": 1.67}, "below_the_conduction_band_eV": {"HSE06": 0.15, "screened hybrid": 0.4, "r²SCAN+rVV10": -0.07, "rev-vdW-DF2": -0.11, "r²SCAN+rVV10 with spin–orbit coupling": -0.07}}], "agreement_of_the_methods": "HSE06, r²SCAN+rVV10 and rev-vdW-DF2 agree on the sign of the formation energy from the elements, and span 0.08 eV, or 4% of the largest. HSE06, screened hybrid, r²SCAN+rVV10 and rev-vdW-DF2 agree on its charge at mid-gap. From the vacuum, the 4 functionals' (+1/0) levels span 0.03 eV, or 1% of HSE06's gap. From the vacuum, the 4 functionals' (0/-1) levels span 0.03 eV, or 1% of HSE06's gap.", "states": [{"charge": 1, "method": "HSE06", "net_spin_μB": 0, "structure": "One I lies 0.31 Å outwards from a site of Se, with 3 Mo at 2.72 Å.", "Bader_charges_e": ["I -0.17"], "one_electron_levels_in_the_gap_eV": {"HSE06": ["1.92 (×2): empty, 64% on Mo, 14% on Se, 12% on S, 10% on I"], "r²SCAN+rVV10 with spin–orbit coupling": ["1.35 (×2): empty", "1.39 (×2): empty"]}, "charge_correction_eV": 0.77, "nearest_atoms": ["I 0.00 0.00 -1.97", "Mo 0.00 -1.89 -0.02", "Mo -1.64 0.94 -0.02", "Mo 1.64 0.94 -0.02", "S 0.00 0.00 1.45", "Se 1.64 -2.84 -1.66", "Se -1.64 2.84 -1.66", "Se 3.28 0.00 -1.66", "Se 1.64 2.84 -1.66", "Se -3.28 0.00 -1.66", "Se -1.64 -2.84 -1.66"]}, {"charge": 0, "method": "HSE06", "net_spin_μB": 1, "structure": "One I lies 0.49 Å outwards and 0.09 Å sideways from a site of Se, with 3 Mo at 2.79 (×2) and 3.02 Å.", "largest_moments_μB": ["Mo 0.69", "I 0.12", "Mo 0.11", "Mo 0.11", "Mo -0.07", "Mo -0.07"], "Bader_charges_e": ["I -0.27"], "one_electron_levels_in_the_gap_eV": {"HSE06": ["0.92: up, filled, 60% on Mo, 16% on I, 12% on S, 12% on Se", "1.99: up, empty, 67% on Mo, 12% on Se, 11% on S, 9% on I"], "r²SCAN+rVV10 with spin–orbit coupling": ["1.01: filled", "1.45: empty", "1.54: empty"]}, "nearest_atoms": ["I 0.00 0.00 -2.14", "Mo -0.08 -1.83 -0.04", "Mo 1.55 0.98 -0.04", "Mo -1.74 1.01 0.11", "S -0.07 0.04 1.46", "Se 1.56 -2.79 -1.66", "Se 3.20 0.04 -1.66", "Se -1.71 2.84 -1.60", "Se -3.32 0.06 -1.60", "Se -1.73 -2.79 -1.66", "Se 1.55 2.89 -1.66"]}, {"charge": -1, "method": "HSE06", "net_spin_μB": 2, "structure": "One I lies 0.80 Å outwards and 0.15 Å sideways from a site of Se, with 3 Mo at 2.92 and 3.23 (×2) Å.", "largest_moments_μB": ["Mo 0.80", "Mo 0.80", "Mo 0.28", "I 0.19", "Mo -0.12", "Mo -0.09", "Mo -0.09"], "Bader_charges_e": ["I -0.37"], "one_electron_levels_in_the_gap_eV": {"HSE06": ["0.82: up, filled, 62% on Mo, 13% on I, 12% on S, 12% on Se", "0.96: up, filled, 58% on Mo, 17% on I, 12% on S, 12% on Se", "0.08: down, filled, 67% on Mo, 21% on S, 11% on Se", "0.13: down, filled, 65% on Mo, 24% on S, 10% on Se"], "r²SCAN+rVV10 with spin–orbit coupling": ["0.11: filled", "1.04: filled", "1.14: filled"]}, "charge_correction_eV": 0.75, "nearest_atoms": ["I 0.00 0.00 -2.42", "Mo 1.48 0.86 -0.06", "Mo -0.14 -1.99 0.12", "Mo -1.80 0.87 0.12", "S -0.12 -0.07 1.49", "Se -3.35 -0.07 -1.60", "Se -1.74 -2.86 -1.60", "Se -1.76 2.71 -1.60", "Se 1.46 -2.88 -1.60", "Se 3.14 -0.08 -1.67", "Se 1.50 2.76 -1.67"], "next_states_found": [{"higher_by_eV": {"HSE06": 0.01}, "net_spin_μB": 2, "structure": "One I lies 0.62 Å outwards from a site of Se, with 3 Mo at 2.96, 2.98 and 3.05 Å."}, {"higher_by_eV": {"HSE06": 0.06}, "net_spin_μB": 0, "structure": "One I lies 0.87 Å outwards and 0.17 Å sideways from a site of Se, with 3 Mo at 2.95 and 3.31 (×2) Å. Its moments are opposed (a broken-symmetry state), so this isn't a true gap between multiplets."}]}], "run_times": ["r²SCAN+rVV10 single point in our DFT code (48 atoms): 18 s on 4 vCPUs (AMD EPYC).", "r²SCAN+rVV10 rough relaxations of the search, up to eight in turn, in our DFT code, 19 runs (48 atoms): 39 to 7,384 s each on 4 vCPUs (AMD EPYC 9755).", "relaxations with a learned potential, and not DFT (48 atoms): 8 s on one shared H100.", "r²SCAN+rVV10 single point in our DFT code, 6 runs (108 atoms): 32 to 393 s each on 16 vCPUs (AMD EPYC, AMD EPYC 9755).", "r²SCAN+rVV10 relaxation in our DFT code, 7 runs (108 atoms): 84 to 6,210 s each on 16 vCPUs (AMD EPYC 9755, Intel Xeon 6975P-C).", "HSE06 single point in our DFT code (108 atoms): 18 s on one H200.", "HSE06 relaxation in our DFT code, 12 runs (108 atoms): 12 to 162 s each on one H100.", "HSE06 search for a lower electronic state in our DFT code, 5 runs (108 atoms): 37 to 68 s each on one H100.", "r²SCAN+rVV10 search for a lower electronic state in our DFT code, 5 runs (108 atoms): 479 to 1,735 s each on 16 vCPUs (AMD EPYC 9755).", "screened hybrid single point in our DFT code (108 atoms): 24 s on one H200.", "screened hybrid single point with a search for a lower electronic state in our DFT code, 4 runs (108 atoms): 37 to 150 s each on one H100.", "rev-vdW-DF2 single point in our DFT code (108 atoms): 30 s on 16 vCPUs (AMD EPYC).", "rev-vdW-DF2 relaxation with a search for a lower electronic state in our DFT code, 4 runs (108 atoms): 101 to 2,612 s each on 16 vCPUs (AMD EPYC 9755).", "r²SCAN+rVV10 spin–orbit single point in our DFT code (108 atoms): 14 s on one H200.", "r²SCAN+rVV10 spin–orbit single point with a search for a lower electronic state in our DFT code, 4 runs (108 atoms): 21 to 153 s each on one H100."]}